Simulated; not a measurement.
{"title": "A matched pair for the selective deposition of Ru: Ru(dmbd)(CO)₃, with EtOH as the inhibitor, on Ru(0001) and on Si₃N₄", "precursor": "Ru(dmbd)(CO)₃ [tricarbonyl(2,3-dimethylbutadiene)ruthenium]", "inhibitor": "EtOH [ethanol]", "co-reactant": "H₂ [hydrogen]", "series": ["Selective deposition: Ru(dmbd)(CO)₃ [tricarbonyl(2,3-dimethylbutadiene)ruthenium], after each inhibitor, on two surfaces. The first is bare Ru(0001), and the second is amorphous Si₃N₄ with 4.3 NH₂ and 4.3 NH per nm²"], "method": "Plane-wave PAW DFT, on periodic slabs. Learned potentials quenched any glass and proposed the poses and paths, and r²SCAN+rVV10 refined the lowest, so it gives the structures, bond lengths and charges. The other functionals' energies are single points on those structures, with hybrids only where the slab has a gap. A lower pose or path may exist, and only a few sorts of first reaction were searched. On a layer those were up to three sorts at what is left of the surface, and one attack on the inhibitor.", "known_errors": "Such calculations failed our test of whether they predict a measured selectivity. A kinetic rule, which we fixed beforehand, turned their energies into a call of growth on one surface, on the other, or with no selectivity. It was right for 22 of 50 published cases (44%), where always saying “no selectivity” is right for 25. Of the 25 selective cases it got 6 and had 3 backwards, and it called 9 of the other 25 selective. Where all the functionals agreed it was right for 19 of 38. On 24 further cases it got 11, as does that same guess. This tests the slabs, the energies and that rule together, and says nothing of any one energy's accuracy. The simpler comparisons of rates that are given here weren't tested themselves, and neither they nor the methods' agreement should be read as a forecast of whether or where a film grows. Each surface is one small, ideal patch, which is taken to stay as it is. A rate is that of the most reactive site that was found, however scarce, so a face with few such sites can seem as reactive as one with many. Steps, grain boundaries, dirt, later reactions, the precursor's decomposition in the gas and the growth of nuclei are left out, so a ratio of first steps' rates isn't a film's selectivity. This method's transition states missed our check against measurements: r²SCAN+rVV10 put 18 of 19, mostly of small molecules on silicon and metals, lower against the gas than experiments do, and was off by 0.38 eV on average (76% of their mean size, or 3.7 decades in a rate at 250 °C), and rev-vdW-DF2 by 0.30 eV (59%). A second check judged r²SCAN+rVV10's mean errors by pass marks that we fixed beforehand. Its measurements are mostly of small molecules, and its desorptions mostly of weakly bound ones, near 200 K. The 55 free-energy barriers to desorption from metals were 22% off, mostly too high, which passes, but is no better than guessing one value for all (rev-vdW-DF2 was 30% off, mostly too low, and misses). Without Au and Ag r²SCAN+rVV10's error is 32%, which would miss. The 31 on bare oxides and graphite were 18% off, which passes (rev-vdW-DF2 was 29% off, and misses). The 20 prefactors of desorption were 1.5 decades off, mostly too high, which only just passes, but is no better than guessing one value for all. The 16 free-energy barriers to a first reaction on metals were 26% off, mostly too low, which misses (rev-vdW-DF2 was 26% off, mostly too low, and misses). The 14 free-energy barriers to a layer's decomposition on metals were 51% off, mostly too high, which misses, and is no better than guessing one value for all (rev-vdW-DF2 was 50% off, and misses). The worst was four times too high, in a perfect layer that left its fragments no free site, and 3 more layers gave no value. The 10 chances that a precursor reacts at a collision were 4.2 decades off, too high in 8, which misses, and is no better than guessing one value for all (rev-vdW-DF2 was 4.0 decades off, too high in 8, and misses). About half of those references are our estimates from the dose that saturates a face, whereas the calculation is for its best site. The 12 chances that H₂ or CH₄ reacts at a collision with a metal were 1.6 decades off, too high in 12, which passes (rev-vdW-DF2 was 1.0 decades off, too high in 10, and passes). The 43 full layers' densities were 27% off, which misses. On metals the outcome was right for 42 of 43 molecules that react on heating, and 18 of 27 that leave whole, which misses. Another 5 of its slowest cases hadn't ended. No rate was checked for a precursor of Mo, Ru or Hf, on a native oxide, or for any precursor on a layer. The Si₃N₄ slab isn't in its lowest form. The values here count from the slab as it was prepared, unless they say otherwise.", "definitions": "Energies are electronic ones, in eV, with no zero-point term. A binding energy, a top and a reaction energy count from the surface and the molecule apart, and are negative where they lie lower. A reaction's top is its highest saddle, or what stands in for one, and its products may lie higher still. Its barrier is that top above the whole molecule's bound state, as it's given. No barrier was searched between that state and the gas or a path's start, so the desorption barrier is taken as the binding's size. A reaction's values are those of the site where its path was followed, and its product may lie lower at another. A table of the fastest reaction's rates takes each method's own fastest at each temperature. But on a layer each reaction's way in from the gas was followed too, and gives the top where it's the harder step. A layer's loss counts from the intact layer, with any co-reactant apart. It's that of one of the better-held molecules, so a weaker one may go sooner, and the last ones later. A method that has no value for it is given r²SCAN+rVV10's in the fates. Those and the uptakes are a freshly dosed layer's, before any co-reactant. A star marks what is bound to the surface, and ·H a molecule or ligand that has taken up a hydrogen.", "rates": {"about": "Rates are by transition-state theory, from each named method's energies on r²SCAN+rVV10's structures, with a value for each temperature. The spread is the range of the methods' logarithms. rev-vdW-DF2 and optB88-vdW are close kin, so their agreement shows little. Gases are ideal, with their translation, rigid rotation, symmetry number and spin. Calculated vibrations are r²SCAN+rVV10's harmonic ones, of the whole molecule and of the surface's light atoms that it engages. A small imaginary one counts as real, and any under 50 cm⁻¹ is raised to that. Estimated vibrations come from a rule of ours, which turns a gas's rigid motions into soft vibrations and is fitted to calculated ones, so their prefactors are only typical ones. On 919 calculated states, most of them outside that fit, it misses the free energy's thermal part by 12% on average (about 13-fold in a rate at 280 °C), and by far more with bulky ligands, so it's shifted to match a like calculated state where there is one. For a bulky precursor that is bonded or reacting on an insulator's layer, that shift instead comes from fits of ours to how tightly its structure is held, made on about 4,000 calculated states. With each face left out in turn, they miss those states' thermal part by 5% on average (about threefold in a rate at 250 °C). They're less sure in the most crowded states, and at a top that is no saddle. On a conductor's layer the same fits are used, and are less sure, since they were made on insulators. They're corrected there by half of their mean miss on the clean face, for that precursor or else for others. Every site is taken to cover 0.2 nm², to match the calculated one, to ignore its neighbours and to trap each molecule that strikes it while it's empty. Desorption follows from that by detailed balance. “At once” marks a constant over kT/h, about 10¹³ s⁻¹, where this theory fails and no spread is given. A reaction's rate is how fast an unreacted site is converted for good, if that were its only reaction. A product can fall back until its by-product leaves, or until a further step uses it up, which is assumed to take a second. Only the time that a site spends unreacted is counted, unless a reaction's note says otherwise, so a rate can exceed that step's. A reaction with no barrier, whose product lies below the bound molecule, is taken straight from the gas, with no wait as that molecule, so its rate is an upper limit. A layer's group that leaves as a molecule counts as lost only once it's in the gas. An H atom that splits off an arriving molecule on a metal is assumed not to return. The rate includes the wait for a molecule, so it can't exceed the collisions, and methods that all reach that limit may still differ on the barrier. Tunnelling, other conformers and a weakly bound molecule's free gliding are left out, so the spread isn't the whole error. These are single steps on an ideal face, and not rates of growth.", "celsius": [150, 250, 350], "pressures_Pa": {"precursor": 10, "inhibitor": 100, "co-reactant": 100}}, "surfaces": {"Ru(0001)": {"is": "bare Ru(0001)", "work_function_eV": {"r²SCAN+rVV10": 5.15}}, "Si₃N₄": {"is": "amorphous Si₃N₄ with 4.3 NH₂ and 4.3 NH per nm²", "note": "This is one patch of 1.2 nm² of one glass, whose sites differ from each other and from other patches'. Its top has tetrahedra that share an edge, which may be unusually reactive.", "slab's_band_edges_from_the_vacuum_eV": {"r²SCAN+rVV10": {"highest_filled": -4.53, "lowest_empty": -0.76}, "HSE06-D3(BJ)": {"highest_filled": -5.15, "lowest_empty": -0.75}}}}, "precursor_on_the_clean_surfaces": {"Ru(0001)": {"whole_molecule": {"held_by": "9 bonds between its C and the face's Ru, 3 bonds between its O and the face's Ru and 3 bonds between its Ru and the face's Ru", "shortest_distances_Å": {"its C to the face's Ru": 2.13, "its O to the face's Ru": 2.13, "its Ru to the face's Ru": 2.76}, "its_most_stretched_bond": "C–O, by 9%", "bader_charge_of_the_bound_molecule_e": -1.48, "binding_energy_eV": {"r²SCAN+rVV10": -4.14, "rev-vdW-DF2": -3.49, "optB88-vdW": -3.22, "spread": "0.92 eV (22%)"}, "vibrations": "calculated", "desorption": {"log10_prefactor_per_second_at_250_C": 20.8, "log10_rate_constant_per_second": {"r²SCAN+rVV10": [-28.4, -19.0, -12.6], "rev-vdW-DF2": [-20.7, -12.7, -7.4], "optB88-vdW": [-17.4, -10.1, -5.1], "spread": [11.0, 8.9, 7.5]}}}, "fastest_reaction_by_r²SCAN+rVV10_at_250_C": {"equation": "Ru(dmbd)(CO)₃ → Ru(dmbd)(CO)₂* + CO*", "doubts": ["Some of these results are doubtful; see the notes after them."], "sort": "scission of its Ru–CO bond", "bader_charge_of_the_gas's_atoms_at_its_end_e": -1.04, "vibrations": "calculated", "notes_on_the_results": {"doubts": ["No barrier was found on the path to its product, so its rate is an upper limit.", "Its reaction energy is that of a lower form of the product, to which no way was calculated."]}}, "other_reactions": [{"equation": "Ru(dmbd)(CO)₃ → C₉H₉O₃Ru* + H*, by C–H scission", "doubts": ["Some of these results are doubtful; see the notes after them."], "notes_on_the_results": {"doubts": ["In its product's settled form a further bond (Ru–C) is 43% longer than in the gas, and so has all but parted.", "Its reaction energy is that of a lower form of the product, to which no way was calculated."]}}]}, "Si₃N₄": {"doubts": ["Some of these results are doubtful; see the notes after them."], "whole_molecule": {"held_by": "no bond or hydrogen bond, going by distances", "shortest_distances_Å": {"its C to the face's H": 2.4}, "bader_charge_of_the_bound_molecule_e": -0.02, "binding_energy_eV": {"r²SCAN+rVV10": -0.78, "rev-vdW-DF2": -0.67, "optB88-vdW": -0.92, "HSE06-D3(BJ)": -0.88, "ωB97M-V": -0.84, "spread": "0.25 eV (32%)"}, "vibrations": "calculated", "desorption": {"log10_prefactor_per_second_at_250_C": 17.9, "log10_rate_constant_per_second": {"r²SCAN+rVV10": [9.8, 11.4, 12.4], "rev-vdW-DF2": [11.2, 12.5, "at once"], "optB88-vdW": [8.2, 10.1, 11.3], "HSE06-D3(BJ)": [8.6, 10.4, 11.6], "ωB97M-V": [9.1, 10.8, 11.9], "spread": [3.0, 2.4, null]}}}, "fastest_reaction_by_r²SCAN+rVV10_at_250_C": {"equation": "Ru(dmbd)(CO)₃ → Ru(dmbd)(CO)₂* + CO", "sort": "loss of its CO to the gas", "lengths_at_its_top_Å": {"Ru–C, parting": 1.86, "Ru–N, forming": 2.95}, "reaction_energy_with_the_by_product_in_the_gas_eV": {"r²SCAN+rVV10": 0.2, "rev-vdW-DF2": 0.27, "optB88-vdW": 0.02, "HSE06-D3(BJ)": 0.03, "ωB97M-V": -0.07, "spread": "0.34 eV (170%)"}, "desorption_barrier_of_the_by_product_eV": {"r²SCAN+rVV10": 0.16, "rev-vdW-DF2": 0.13, "optB88-vdW": 0.21, "HSE06-D3(BJ)": 0.18, "ωB97M-V": 0.16, "spread": "0.08 eV (50%)"}, "vibrations": "calculated", "log10_prefactor_per_second_at_250_C": 13.6}, "other_reactions": [{"equation": "Ru(dmbd)(CO)₃ → RuC₉H₁₀O₃(NH₂)*, with what it took from the face in brackets"}, {"equation": "N–H* + Ru(dmbd)(CO)₃ → N–Ru(CO)₃(dmbd·H)*", "notes_on_the_results": {"doubts": ["At 250 °C its product mostly falls back.", "A path with a saddle 0.88 eV lower was passed over, for its poorer product or its other stages."]}}], "notes_on_the_results": {"doubts": ["D3's coefficients for Ru switch near these structures, by a step of about 0.09 eV for each such atom, so HSE06-D3(BJ)'s values are less sure."]}}}, "inhibitor_on_the_clean_surfaces": {"Ru(0001)": {"whole_molecule": {"held_by": "1 bond between its O and the face's Ru", "shortest_distances_Å": {"its O to the face's Ru": 2.25}, "bader_charge_of_the_bound_molecule_e": 0.02, "binding_energy_eV": {"r²SCAN+rVV10": -1.01, "rev-vdW-DF2": -0.82, "optB88-vdW": -0.85, "spread": "0.19 eV (19%)"}, "vibrations": "calculated", "desorption": {"log10_prefactor_per_second_at_250_C": 16.4, "log10_rate_constant_per_second": {"r²SCAN+rVV10": [5.4, 7.5, 8.9], "rev-vdW-DF2": [7.6, 9.3], "optB88-vdW": [7.2, 9.0, 10.2]}}}, "fastest_reaction_by_r²SCAN+rVV10_at_250_C": {"equation": "EtOH → C₂H₅O* + H*, by C–H scission", "doubts": ["Some of these results are doubtful; see the notes after them."], "sort": "scission of one of its C–H bonds", "lengths_at_its_top_Å": {"C–H, parting": 1.52}, "bader_charge_of_the_gas's_atoms_at_its_end_e": -0.55, "vibrations": "calculated", "log10_prefactor_per_second_at_250_C": 12.0, "notes_on_the_results": {"doubts": ["By r²SCAN+rVV10 at 250 °C its H could return within a second, so its rate holds only if that H is carried off."]}}, "other_reactions": [{"equation": "EtOH → OEt* + H*, by O–H scission"}]}, "Si₃N₄": {"whole_molecule": {"held_by": "1 hydrogen bond between its H and the face's N and 2 hydrogen bonds between its O and the face's H", "shortest_distances_Å": {"its H to the face's N": 1.91, "its O to the face's H": 2.01}, "bader_charge_of_the_bound_molecule_e": -0.04, "binding_energy_eV": {"r²SCAN+rVV10": -0.88, "rev-vdW-DF2": -0.81, "optB88-vdW": -0.9, "HSE06-D3(BJ)": -0.88, "ωB97M-V": -0.84, "spread": "0.09 eV (10%)"}, "vibrations": "calculated", "desorption": {"log10_prefactor_per_second_at_250_C": 16.6, "log10_rate_constant_per_second": {"r²SCAN+rVV10": [7.3, 9.1, 10.3], "rev-vdW-DF2": [8.1, 9.7, 10.8], "optB88-vdW": [7.1, 8.9, 10.1], "HSE06-D3(BJ)": [7.4, 9.1, 10.3], "ωB97M-V": [7.8, 9.5, 10.6], "spread": [1.0, 0.8, 0.7]}}}, "fastest_reaction_by_r²SCAN+rVV10_at_250_C": {"equation": "EtOH → OEt* + H*, by O–H scission, opening one of the face's Si–N bonds", "doubts": ["Some of these results are doubtful; see the notes after them."], "sort": "scission of its O–H bond", "lengths_at_its_top_Å": {"O–H, parting": 1.87, "N–Si, parting": 1.9, "H–N, forming": 1.02, "O–Si, forming": 2.41}, "bader_charge_of_the_gas's_atoms_at_its_end_e": -0.49, "vibrations": "calculated", "log10_prefactor_per_second_at_250_C": 11.8, "notes_on_the_results": {"doubts": ["Its reaction energy is that of a lower form of the product, to which no way was calculated."]}}, "other_reactions": [{"equation": "NH₂* + EtOH → OEt* + NH₃", "r²SCAN+rVV10": {"reaction_energy_with_the_by_product_in_the_gas_eV": -0.73}}]}}, "inhibitor_layers": {"Ru(0001)": {"form": "a layer of C₂H₅O from EtOH, held by O–Ru bonds (EtOH → C₂H₅O* + ½ H₂)", "molecules_in_the_cell": 9, "molecules_per_nm2": 5.7, "height_Å": 4.6, "bonds_to_the_face": {"O–Ru": {"for_each_molecule": 2.6, "mean_Å": 2.17}}, "share_of_the_face_hidden_from_above": 0.93, "widest_opening_from_above_Å": 1.1, "widest_opening_with_one_missing_Å": 1.6, "energy_of_adding_the_first_eV": {"r²SCAN+rVV10": -1.15, "rev-vdW-DF2": -1.01, "optB88-vdW": -1.08, "spread": "0.14 eV (12%)"}, "loss_by_heat": {"equation": "C₂H₅O* → C₂H₄O + H*", "doubts": ["Some of these results are doubtful; see the notes after them."], "note": "In r²SCAN+rVV10 its top is crossed far faster than this, and the rate is set by the escape of what leaves.", "reaction_energy_with_the_by_product_adsorbed_eV": {"r²SCAN+rVV10": -0.02, "rev-vdW-DF2": -0.02, "optB88-vdW": 0.07, "spread": "0.09 eV"}, "reaction_energy_with_the_by_product_in_the_gas_eV": {"r²SCAN+rVV10": 1.34, "rev-vdW-DF2": 1.13, "optB88-vdW": 1.29, "spread": "0.21 eV (16%)"}, "vibrations": "calculated", "log10_rate_per_molecule_per_second": {"r²SCAN+rVV10": [3.2, 6.1, 8.0], "rev-vdW-DF2": [5.7, 8.0, 9.2], "optB88-vdW": [4.8, 7.2, 8.6], "spread": [2.5, 1.9, 1.2]}, "notes_on_the_results": {"doubts": ["The layer is crowded, in that its weakest molecule gains 0.6 eV less than a lone one in r²SCAN+rVV10. Any one molecule's loss can relieve that, so a fast loss may only thin the layer."]}}}, "Si₃N₄": {"form": "a layer of C₂H₅O and H from EtOH, held by O–Si bonds, in which each molecule has opened one of the face's own bonds (EtOH → C₂H₅O* + H*)", "doubts": ["Some of these results are doubtful; see the notes after them."], "molecules_in_the_cell": 2, "molecules_per_nm2": 1.7, "height_Å": 3.8, "bonds_to_the_face": {"O–Si": {"for_each_molecule": 1.0, "mean_Å": 1.65}}, "share_of_the_face_hidden_from_above": 0.34, "widest_opening_from_above_Å": 6.7, "widest_opening_with_one_missing_Å": 8.9, "energy_of_adding_the_first_eV": {"r²SCAN+rVV10": -1.98, "rev-vdW-DF2": -1.71, "optB88-vdW": -1.88, "HSE06-D3(BJ)": -1.9, "ωB97M-V": -1.98, "spread": "0.27 eV (14%)"}, "notes_on_the_results": {"doubts": ["By r²SCAN+rVV10 this form wouldn't be taken up in 100 s at 100 Pa and then stay for a second, between 100 and 300 °C, so the layer may not form.", "The layer that we call full hides 34% of the face, not counting the face's own groups, and has an opening 6.7 Å wide. One more molecule can be added, and only our criterion on its energy stops the layer there."]}}}, "precursor_on_a_full_layer": {"Ru(0001)": {"note": "These take the layer as given, though r²SCAN+rVV10 doesn't show it to stay at 150 or 250 or 350 °C.", "cell": "1.57 nm², with 172 atoms in the slab and its layer, 2×2 k-points and a cutoff of 540 eV", "whole_molecule": {"held_by": "no bond or hydrogen bond, going by distances", "shortest_distances_Å": {"its O to an inhibitor's H": 2.6}, "height_of_its_Ru_above_the_undisturbed_layer's_highest_heavy_atom_Å": 2.7, "bader_charge_of_the_bound_molecule_e": -0.02, "binding_energy_eV": {"r²SCAN+rVV10": -0.49, "rev-vdW-DF2": -0.37, "optB88-vdW": -0.6, "spread": "0.23 eV (47%)"}, "vibrations": "estimated", "desorption": {"log10_rate_constant_per_second": {"r²SCAN+rVV10": ["at once", "at once", "at once"], "rev-vdW-DF2": ["at once", "at once", "at once"], "optB88-vdW": [12.7, "at once", "at once"]}}}, "other_reactions": [{"equation": "Ru(dmbd)(CO)₃ → C₉H₉O₃Ru* + H*, by C–H scission", "doubts": ["Some of these results are doubtful; see the notes after them."], "notes_on_the_results": {"doubts": ["Its saddle wasn't followed down to the reactants and the products.", "The search moved inhibitors by up to 1.9 Å across the face, and the energies include that. No barrier to those moves was calculated, so the layer may block more than this shows."]}}, {"equation": "[C₂H₅O]* + Ru(dmbd)(CO)₃ → [C₂H₅O]Ru(dmbd)(CO)₂* + CO, where the inhibitor's group is in square brackets, and the product has changes beyond this equation (1 more CO parted from the Ru)", "doubts": ["Its by-product was started where a simple model of dispersion holds it well, so it may bind more strongly elsewhere on the surface.", "Some of these results are doubtful; see the notes after them."], "r²SCAN+rVV10": {"reaction_energy_with_the_by_product_in_the_gas_eV": 0.82}, "notes_on_the_results": {"doubts": ["Its saddle wasn't followed down to the reactants and the products.", "Other bonds changed too, or an inhibitor was pushed up, and the energies include that."]}}]}, "Si₃N₄": "It wasn't calculated, since this layer isn't shown to stay at any of these temperatures, by any of the methods."}, "precursor_on_a_layer_with_one_molecule_missing": {"Ru(0001)": {"note": "These take the layer as given, though r²SCAN+rVV10 doesn't show it to stay at 150 or 250 or 350 °C.", "cell": "1.57 nm², with 164 atoms in the slab and its layer, 2×2 k-points and a cutoff of 540 eV", "whole_molecule": {"held_by": "no bond or hydrogen bond, going by distances", "shortest_distances_Å": {"its O to an inhibitor's H": 2.66}, "height_of_its_Ru_above_the_undisturbed_layer's_highest_heavy_atom_Å": 2.9, "bader_charge_of_the_bound_molecule_e": -0.01, "binding_energy_eV": {"r²SCAN+rVV10": -0.44, "rev-vdW-DF2": -0.33, "optB88-vdW": -0.54, "spread": "0.21 eV (48%)"}, "vibrations": "estimated", "desorption": {"log10_rate_constant_per_second": {"r²SCAN+rVV10": ["at once", "at once", "at once"], "rev-vdW-DF2": ["at once", "at once", "at once"], "optB88-vdW": ["at once", "at once", "at once"]}}}, "other_reactions": [{"equation": "Ru(dmbd)(CO)₃ → C₉H₉O₃Ru* + H*, by C–H scission", "doubts": ["Some of these results are doubtful; see the notes after them."], "r²SCAN+rVV10": {"reaction_energy_eV": 0.22}, "notes_on_the_results": {"doubts": ["Its saddle wasn't followed down to the reactants and the products.", "The search moved inhibitors by up to 1.8 Å across the face, and the energies include that. No barrier to those moves was calculated, so the layer may block more than this shows."]}}], "notes_on_the_results": {"doubts": ["The whole precursor binds more strongly once it has entered between the inhibitors, which is listed as a reaction."]}}, "Si₃N₄": "It wasn't calculated, since this layer isn't shown to stay at any of these temperatures, by any of the methods."}, "comparison": {"about": "These are calculated steps on ideal slabs, and no forecast of whether or where a film grows, even where the methods agree. A rule that we built on such steps called 22 of 50 published cases of selective deposition rightly (44%), where always saying “no selectivity” gets 25. What follows comes from the same states as the rates above. The precursor's uptake is how often an empty site gains it for at least a second. Where the bound molecule stays that long, every collision is assumed to count, less any that a calculated saddle before that state turns back. Otherwise it's the collisions times the chance of its likeliest reaction that leaves its central atom there. It has a range where a product can fall back or carry that atom off, or where the whole molecule, if it ignored its neighbours, would fill most sites but leaves within a second, as the further step that uses that state up takes a second or no time. Where r²SCAN+rVV10 has a by-product leave within that second, its calculated exit is the further step, and gives no range. By our own criterion the inhibitor stays where a lone molecule takes the layer's form within 100 s at 100 Pa, and then can't return to the gas within a second. A form that loses an H to a metal, or an acidic one to a bare metallic nitride's N or a metal's adsorbed O (whose hop to the metal is assumed), stays instead unless it's over 0.2 eV uphill in free energy, with that H adsorbed or gone as H₂ at 0.1 Pa, and always where we lack the H's energy. The layer is then taken to be complete, unless heat removes one of its molecules, or takes one over the top of a scission on a metal (other than a β hydrogen's), within a second, which may only thin it, and the precursor then has no rate. Nor has it where a form that wouldn't last crosses such a top, or loses one of two fragments other than H, sooner than it returns to the gas. Otherwise, where no form stays the surface is taken to be clean, though a few molecules may still break there, and where only another form does, whose layer wasn't calculated, the precursor has no rate. A layer is full by our own cut-off on what a further molecule gains, and a missing molecule's site is as it was before the inhibitor came. Further bonds, cross-links and reactions of a molecule's leftover ligands are left out, and only a few sorts of loss were searched. A form that has given off a by-product is assumed not to return, though on a hydroxylated oxide it might, by taking a neighbouring OH's proton.", "the_inhibitor's_fate": {"Ru(0001)": {"r²SCAN+rVV10": ["thins or decomposes", "thins or decomposes", "thins or decomposes"], "rev-vdW-DF2": ["thins or decomposes", "thins or decomposes", "thins or decomposes"], "optB88-vdW": ["thins or decomposes", "thins or decomposes", "thins or decomposes"]}, "Si₃N₄": {"r²SCAN+rVV10": ["doesn't stay by the paths that were found", "doesn't stay by the paths that were found", "doesn't stay by the paths that were found"], "rev-vdW-DF2": ["doesn't stay by the paths that were found", "doesn't stay by the paths that were found", "doesn't stay by the paths that were found"], "optB88-vdW": ["doesn't stay by the paths that were found", "doesn't stay by the paths that were found", "doesn't stay by the paths that were found"], "HSE06-D3(BJ)": ["doesn't stay by the paths that were found", "doesn't stay by the paths that were found", "doesn't stay by the paths that were found"], "ωB97M-V": ["doesn't stay by the paths that were found", "doesn't stay by the paths that were found", "doesn't stay by the paths that were found"]}}, "log10_of_the_precursor's_uptake_on_Ru(0001)_over_that_on_Si₃N₄": {"without the inhibitor": {"rev-vdW-DF2": [17.5, 15.0, 13.3], "optB88-vdW": [14.2, 12.3, 11.0]}}, "at_250_C": {"the inhibitor": "By r²SCAN+rVV10, on Ru(0001) the inhibitor thins or decomposes, and on Si₃N₄ it doesn't stay by the paths that were found. On Ru(0001) the layer's form lasts only if the H that it loses is carried off. On Ru(0001) heat removes a better-held molecule of the layer in about 10^-6 s (C₂H₅O* → C₂H₄O + H*, +1.3 eV). What that leaves can differ from the calculated gap. On Si₃N₄ the inhibitor would react in about 10^3.8 s, so a longer dose or a slightly lower barrier would leave some of it. ", "without the inhibitor": "By r²SCAN+rVV10, on Ru(0001) the precursor binds by 4.1 eV and stays, and is assumed to be taken up at every collision, which is an upper limit, as any barrier on its way in is left out. On Si₃N₄ the precursor is taken up by reacting (Ru(dmbd)(CO)₃ → Ru(dmbd)(CO)₂* + CO), at under 10^-10 s⁻¹. Its calculated uptake is at least tenfold faster on Ru(0001) by all 3 methods."}}, "run_times": {"about": "Measured hours of all the calculations that this pair draws on, most of which other records share. A card is a GPU.", "programs": ["dft", "dft", "PET-MAD-S 1.6.0", "simple-dftd3 1.7"], "r²SCAN+rVV10": {"core_hours": 1974.27, "card_hours": 0.9}, "rev-vdW-DF2": {"core_hours": 355.9}, "optB88-vdW": {"core_hours": 329.07}, "HSE06-D3(BJ)": {"core_hours": 1.66, "card_hours": 0.13}, "ωB97M-V": {"core_hours": 4.03, "card_hours": 0.26}, "searches, and other runs": {"core_hours": 764.07, "card_hours": 0.33}}}